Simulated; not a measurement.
{"material": "amorphous SiO₂/largely crystalline HfO₂ with an oxide layer of 75% Na and 25% Mo", "family": "dipole layers between amorphous silica and largely crystalline hafnia", "design": {"dopant": "Na", "codopant": "Mo", "share": 25}, "added_cations_1e14_per_cm2": {"Mo": 1.81, "Na": 5.44}, "method": "Learned potentials made this structure. NEP89 quenched the two films, and PET-MAD relaxed them, and then, with every mass set to 25 u, melted the middle of the stack at 5000 K, held it at 3200 K for 4.5 ps, cooled it to 1400 K in 9 ps and then to 100 K, and relaxed it. r²SCAN at 500 eV (PAW, Γ point, dipole correction) then relaxed it for up to 12 steps, towards 0.12 eV/Å. Atoms tagged 0 stayed where the potentials put them, and those tagged 2 moved as one body. The undoped stacks' and crystalline oxides' values were calculated beforehand in the DFT code, with the same PAW files. A threshold shift is the vacuum step of a blank, which is the same stack with a layer of HfO₂, less this stack's.", "check_against_measurements": "This method missed its check: for six elements, differences between mean shifts were 0.32 V off, where 0.25 was allowed and predicting no change gives 0.44. That supports a large change's direction, and not its size. The other quantities are unchecked. No measured shift was compared for Mo. No measured shift was compared for Na.", "limits": "There is no silicon channel, gate metal or fixed charge, and the layer was put at the interface by hand. The potentials have no explicit long-range electrostatics. PET-MAD's energies favour large dipoles more than r²SCAN's do, so it probably exaggerates differences between layers. The slab's free faces can set its gap. The melt's height is fixed by an assumed volume for each oxide, which the added thickness mostly repeats.", "note": "This is one small glass. Its step scatters from glass to glass by 0.6 to 1.2 V, depending on the layer, so only the mean of many is a prediction. A state's shares are as the DFT code divides it among the atoms, and another division would give other shares.", "zero_of_the_shifts": "The blank only adds HfO₂ to HfO₂, which should shift nothing, yet its vacuum step lies 0.26 ± 0.05 V from that of the stack with no layer, for an unknown cause. So the zero of these shifts is unsure by about that much, and those from the blank were mostly more negative than the measured ones.", "threshold_shift_of_all_cells_V": {"mean": -1.388, "standard_error": 0.07, "cells": 127, "mean_from_the_stack_with_no_layer": -1.122}, "r2SCAN": {"vacuum_step_hafnia_less_silica_eV": -0.167, "slab_gap_eV": 2.171, "highest_filled_state_shares": {"O": 0.95, "Si": 0.0, "Hf": 0.05, "Mo": 0.0, "Na": 0.0}, "lowest_empty_state_shares": {"O": 0.39, "Si": 0.02, "Hf": 0.01, "Mo": 0.58, "Na": 0.01}, "threshold_shift_V": -1.202, "largest_force_left_eV_per_angstrom": 0.061, "dopants": {"Mo": {"effective_coordination_number": 4.05, "oxygen_bond_angstrom": 1.786, "share_of_its_oxygens_on_Si": 0.33, "share_of_its_oxygens_on_Hf": 0.33}, "Na": {"effective_coordination_number": 4.05, "oxygen_bond_angstrom": 2.38, "share_of_its_oxygens_on_Si": 0.43, "share_of_its_oxygens_on_Hf": 0.48}}, "Si_O_Si_bridges": 44, "oxygens_on_one_Si": 8, "O_O_bonds": 0}, "structure_from_the_learned_potentials": {"cell_angstrom": [10.5, 10.5, 29.0], "elements": "O O Si O O O O Si Si O O Si O O O Si O O Si Si Si O O Si O O O Si O O Si Si O O O O O Si Si O O O Si Si O O Si O O Si O O O O O O O O O Si O Si Si O O O O Si Si O O Si Hf O O O Hf Hf O O O Hf O Hf O Hf Hf O O Hf Hf O O O O Hf O O O O Hf Hf O Hf Hf O O O O O O O O O Hf Hf Hf Hf O O O O O Hf O O Hf O O O O Hf O O O Hf Hf O O O Hf O O O O Mo O O Na O Na O Mo O Na O O Na O Na Na", "tags": "10001011101011000110110111110011001110110101000100010101111001010000100011221212111121222222212221121212211211221112122212211111111212221122122111111111111111111", "positions_angstrom": [[7.875, 0.132, 10.808], [0.514, 7.755, 8.227], [7.578, 5.099, 6.265], [5.448, 2.96, 7.619], [10.105, 1.569, 11.762], [6.96, 9.418, 6.048], [10.224, 9.725, 10.7], [7.642, 6.22, 14.073], [2.584, 0.561, 9.606], [1.35, 4.02, 5.681], [1.263, 10.401, 13.131], [0.034, 3.964, 6.665], [1.214, 1.426, 9.714], [3.712, 9.123, 12.852], [3.249, 5.728, 5.911], [6.077, 6.374, 8.519], [7.47, 6.648, 5.692], [10.171, 6.414, 10.265], [10.291, 0.829, 10.295], [3.808, 7.034, 6.675], [5.454, 3.119, 11.127], [3.884, 5.43, 12.642], [5.039, 7.69, 5.846], [7.562, 9.336, 14.014], [8.744, 9.264, 12.901], [10.382, 1.636, 14.647], [4.093, 3.862, 14.906], [6.992, 6.994, 11.281], [6.71, 7.757, 7.952], [0.316, 5.029, 7.857], [6.506, 0.418, 10.01], [2.238, 9.497, 12.203], [4.504, 6.445, 8.049], [2.979, 3.756, 7.752], [6.218, 5.412, 14.358], [2.806, 0.037, 11.091], [8.869, 5.437, 14.716], [4.164, 3.02, 8.576], [8.757, 9.36, 11.286], [5.59, 1.811, 19.918], [4.05, 3.232, 5.428], [1.948, 6.11, 9.796], [5.555, 2.891, 6.013], [0.638, 1.464, 13.172], [9.461, 0.794, 8.859], [3.743, 1.508, 8.985], [9.966, 0.881, 7.33], [5.398, 9.943, 10.731], [0.534, 10.145, 7.017], [2.902, 4.169, 6.161], [2.411, 9.718, 8.756], [6.353, 6.14, 10.081], [6.595, 4.036, 5.501], [6.377, 4.112, 12.008], [0.008, 2.388, 7.053], [6.15, 9.81, 13.325], [5.707, 7.663, 12.011], [1.039, 5.526, 12.352], [1.593, 8.088, 11.691], [0.559, 6.25, 8.868], [9.084, 4.483, 6.1], [5.185, 9.191, 12.176], [1.488, 8.949, 7.671], [4.487, 3.793, 9.974], [8.576, 0.774, 6.52], [6.12, 1.372, 5.838], [6.996, 5.216, 7.801], [7.029, 0.372, 6.774], [1.112, 6.586, 11.202], [2.605, 8.134, 6.785], [6.599, 0.377, 8.398], [6.583, 7.89, 6.328], [0.282, 2.082, 16.598], [0.216, 2.64, 18.922], [6.412, 5.538, 23.564], [1.493, 0.29, 21.758], [4.837, 3.557, 19.665], [2.604, 9.037, 22.039], [6.524, 3.987, 18.333], [9.27, 3.788, 21.559], [2.705, 7.123, 17.763], [2.295, 0.38, 19.09], [8.344, 6.373, 17.438], [8.907, 3.782, 19.2], [3.97, 2.04, 23.528], [1.701, 3.98, 18.681], [0.017, 0.286, 23.145], [4.023, 0.29, 21.564], [9.218, 2.039, 23.519], [2.607, 2.039, 22.048], [7.854, 5.537, 22.036], [9.217, 5.542, 23.515], [6.413, 9.033, 23.564], [0.456, 9.989, 19.24], [1.161, 2.038, 23.572], [5.268, 0.284, 23.149], [4.02, 3.787, 21.564], [2.574, 9.128, 15.753], [7.85, 6.236, 12.441], [6.739, 3.785, 21.757], [6.704, 6.4, 18.64], [5.267, 7.284, 23.142], [1.092, 4.007, 16.62], [5.268, 3.786, 23.149], [7.856, 2.037, 22.041], [8.001, 5.456, 19.951], [5.563, 8.134, 19.023], [1.49, 3.788, 21.758], [4.111, 0.002, 18.336], [3.812, 3.764, 17.892], [9.267, 7.286, 21.552], [6.74, 0.286, 21.754], [9.418, 0.797, 17.352], [6.846, 0.428, 17.858], [7.673, 1.396, 16.432], [0.015, 3.787, 23.147], [3.816, 7.212, 19.489], [2.604, 5.539, 22.042], [1.16, 5.54, 23.566], [9.272, 0.291, 21.557], [7.795, 10.396, 15.16], [4.018, 7.285, 21.558], [6.412, 2.034, 23.568], [5.769, 10.406, 19.4], [8.265, 2.014, 19.9], [1.873, 1.168, 17.267], [9.17, 0.251, 19.35], [5.169, 5.633, 19.772], [1.653, 2.65, 13.033], [2.794, 8.934, 19.965], [10.473, 5.162, 18.646], [0.015, 7.287, 23.139], [7.814, 9.39, 19.867], [1.487, 7.288, 21.747], [3.97, 9.035, 23.514], [7.854, 9.036, 22.034], [5.361, 4.204, 16.663], [3.087, 6.507, 15.042], [6.738, 7.287, 21.747], [1.162, 9.034, 23.564], [9.746, 5.358, 16.605], [9.219, 9.038, 23.509], [3.968, 5.54, 23.519], [6.301, 2.651, 15.796], [5.584, 6.137, 16.966], [2.144, 7.492, 16.107], [4.452, 2.749, 12.384], [6.224, 1.952, 10.397], [5.146, 7.544, 15.261], [8.951, 3.378, 17.013], [3.742, 0.648, 16.121], [7.366, 7.778, 14.556], [4.912, 4.336, 13.395], [0.409, 6.983, 16.018], [9.518, 4.53, 12.301], [2.726, 2.288, 19.855], [8.001, 8.087, 10.656], [1.844, 4.557, 14.255], [2.543, 5.459, 19.888], [0.082, 7.337, 19.681], [2.29, 3.832, 11.275]]}, "structure_after_r2SCAN": {"cell_angstrom": [10.5, 10.5, 29.0], "elements": "O O Si O O O O Si Si O O Si O O O Si O O Si Si Si O O Si O O O Si O O Si Si O O O O O Si Si O O O Si Si O O Si O O Si O O O O O O O O O Si O Si Si O O O O Si Si O O Si Hf O O O Hf Hf O O O Hf O Hf O Hf Hf O O Hf Hf O O O O Hf O O O O Hf Hf O Hf Hf O O O O O O O O O Hf Hf Hf Hf O O O O O Hf O O Hf O O O O Hf O O O Hf Hf O O O Hf O O O O Mo O O Na O Na O Mo O Na O O Na O Na Na", "tags": "10001011101011000110110111110011001110110101000100010101111001010000100011221212111121222222212221121212211211221112122212211111111212221122122111111111111111111", "positions_angstrom": [[7.87, 0.109, 10.794], [0.514, 7.755, 8.227], [7.578, 5.099, 6.265], [5.448, 2.96, 7.619], [10.073, 1.536, 11.732], [6.96, 9.418, 6.048], [10.222, 9.694, 10.649], [7.617, 6.213, 14.002], [2.588, 0.56, 9.609], [1.35, 4.02, 5.681], [1.242, 10.376, 13.08], [0.034, 3.964, 6.665], [1.211, 1.408, 9.7], [3.71, 9.079, 12.816], [3.249, 5.728, 5.911], [6.077, 6.374, 8.519], [7.47, 6.648, 5.692], [10.163, 6.417, 10.247], [10.292, 0.804, 10.282], [3.808, 7.034, 6.675], [5.466, 3.095, 11.13], [3.901, 5.36, 12.538], [5.039, 7.69, 5.846], [7.563, 9.323, 13.952], [8.754, 9.212, 12.845], [10.302, 1.584, 14.561], [3.958, 3.949, 14.874], [7.002, 6.974, 11.245], [6.71, 7.757, 7.952], [0.316, 5.029, 7.857], [6.496, 0.392, 10.009], [2.236, 9.468, 12.183], [4.504, 6.445, 8.049], [2.979, 3.756, 7.752], [6.147, 5.496, 14.219], [2.814, 0.02, 11.083], [8.788, 5.346, 14.64], [4.164, 3.02, 8.576], [8.754, 9.327, 11.236], [5.365, 1.682, 19.831], [4.05, 3.232, 5.428], [1.942, 6.101, 9.791], [5.555, 2.891, 6.013], [0.606, 1.432, 13.131], [9.461, 0.794, 8.859], [3.743, 1.508, 8.985], [9.966, 0.881, 7.33], [5.382, 9.896, 10.678], [0.534, 10.145, 7.017], [2.902, 4.169, 6.161], [2.411, 9.718, 8.756], [6.351, 6.104, 10.065], [6.595, 4.036, 5.501], [6.397, 4.073, 12.002], [0.008, 2.388, 7.053], [6.154, 9.783, 13.248], [5.709, 7.626, 11.973], [1.007, 5.497, 12.339], [1.581, 8.066, 11.668], [0.559, 6.25, 8.868], [9.084, 4.483, 6.1], [5.179, 9.149, 12.129], [1.488, 8.949, 7.671], [4.498, 3.782, 9.971], [8.576, 0.774, 6.52], [6.12, 1.372, 5.838], [6.996, 5.216, 7.801], [7.029, 0.372, 6.774], [1.091, 6.563, 11.199], [2.605, 8.134, 6.785], [6.599, 0.377, 8.398], [6.583, 7.89, 6.328], [0.093, 1.958, 16.541], [-0.022, 2.475, 18.823], [6.196, 5.418, 23.418], [1.277, 0.17, 21.612], [4.683, 3.45, 19.555], [2.388, 8.917, 21.894], [6.4, 3.707, 18.219], [9.054, 3.668, 21.414], [2.648, 7.08, 17.552], [2.111, 0.228, 19.007], [8.223, 6.316, 17.355], [8.651, 3.656, 19.075], [3.754, 1.92, 23.382], [1.511, 3.811, 18.61], [-0.199, 0.166, 22.999], [3.807, 0.171, 21.418], [9.002, 1.92, 23.374], [2.391, 1.92, 21.903], [7.638, 5.417, 21.89], [9.001, 5.422, 23.37], [6.197, 8.913, 23.419], [0.281, 9.821, 19.084], [0.945, 1.918, 23.426], [5.052, 0.164, 23.003], [3.804, 3.667, 21.419], [2.22, 9.149, 15.618], [7.888, 6.238, 12.384], [6.523, 3.665, 21.611], [6.575, 6.435, 18.545], [5.051, 7.165, 22.996], [0.934, 3.872, 16.564], [5.052, 3.666, 23.004], [7.64, 1.917, 21.896], [7.775, 5.345, 19.812], [5.367, 8.08, 18.894], [1.274, 3.668, 21.613], [3.876, -0.16, 18.218], [3.662, 3.631, 17.798], [9.051, 7.166, 21.407], [6.524, 0.166, 21.609], [9.14, 0.726, 17.256], [6.378, 0.474, 17.496], [7.469, 1.45, 16.277], [-0.201, 3.668, 23.002], [3.633, 7.099, 19.346], [2.388, 5.419, 21.896], [0.944, 5.42, 23.42], [9.056, 0.171, 21.411], [7.778, 10.442, 15.036], [3.802, 7.165, 21.412], [6.196, 1.914, 23.422], [5.601, 10.339, 19.172], [8.022, 1.886, 19.768], [1.676, 1.062, 17.205], [9.049, 0.176, 19.233], [5.04, 5.542, 19.57], [1.607, 2.628, 12.986], [2.567, 8.775, 19.828], [10.279, 5.005, 18.578], [-0.201, 7.167, 22.994], [7.613, 9.348, 19.619], [1.271, 7.168, 21.602], [3.754, 8.916, 23.369], [7.638, 8.916, 21.888], [5.245, 4.103, 16.608], [2.94, 6.6, 14.808], [6.522, 7.167, 21.601], [0.946, 8.914, 23.419], [9.614, 5.26, 16.553], [9.003, 8.918, 23.364], [3.752, 5.42, 23.374], [6.237, 2.775, 15.454], [5.513, 6.025, 16.862], [1.975, 7.475, 15.945], [4.457, 2.712, 12.373], [6.214, 1.921, 10.388], [5.077, 7.42, 15.126], [8.778, 3.293, 16.88], [3.537, 0.514, 16.071], [7.378, 7.771, 14.512], [4.892, 4.302, 13.391], [0.279, 6.852, 15.926], [9.515, 4.402, 12.407], [2.5, 2.158, 19.737], [7.984, 8.074, 10.583], [1.769, 4.504, 14.26], [2.373, 5.352, 19.728], [-0.066, 7.242, 19.536], [2.339, 3.862, 11.315]]}, "run_times": ["melt and quench of 2 cells with the learned potential PET-MAD, 64 runs (161 atoms): 1,928 to 7,036 s each on 4 vCPUs (AMD EPYC, Intel Xeon).", "r²SCAN relaxation, 127 runs (161 atoms): 103 to 718 s each on 16 vCPUs (AMD EPYC, Intel Xeon).", "HSE06 single point, 4 runs (161 atoms): 745 to 790 s each on 16 vCPUs (AMD EPYC, Intel Xeon)."]}